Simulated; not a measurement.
{"formula": "Cs2Ti5O11", "space_group": "C2/m", "property": "Bader charges", "method": {"name": "r²SCAN, with Bader's analysis of the density", "program": "our DFT code", "known_error": "In our tests on over 100 crystals, our DFT code's and VASP's mean charges of an element differed by 0.01 e in the median, and by about 0.3 e at most, in perchlorates, where our DFT code's match a calculation with all the electrons."}, "notes": ["Sites are numbered by element in the order of the structure's list, and are given only where an element's atoms differ by 0.05 e or more.", "A Bader charge is not an oxidation state: in a salt it's usually smaller, and in an alloy it also counts how the atoms share the space.", "Our own script averages the atoms' charges, and gives any maximum of the density on a bond between two like atoms of a non-metal or metalloid to those atoms.", "The remaining notes are on the crystal's structure and ground state.", "In a wide-gap oxide of Ti, V, Nb, Ta, Mo or W, the gap in r²SCAN is typically 0 to 15% below the measured edge of absorption, by our tests."], "structure": {"cell": {"a": 22.633, "b": 3.804, "c": 14.943, "beta": 118.55}, "sites": [["Cs", "4i", 0.0223, 0, 0.3344], ["Cs", "4i", 0.0915, 0, 0.0265], ["Ti", "4i", 0.2478, 0, 0.8637], ["Ti", "4i", 0.2805, 0, 0.6839], ["Ti", "4i", 0.3086, 0, 0.506], ["Ti", "4i", 0.3388, 0, 0.3298], ["Ti", "4i", 0.3655, 0, 0.1443], ["O", "4i", 0.1595, 0, 0.8598], ["O", "4i", 0.1888, 0, 0.6893], ["O", "4i", 0.2167, 0, 0.5168], ["O", "4i", 0.2448, 0, 0.346], ["O", "4i", 0.2717, 0, 0.1709], ["O", "4i", 0.3074, 0, 0.9927], ["O", "4i", 0.3188, 0, 0.8184], ["O", "4i", 0.3486, 0, 0.6458], ["O", "4i", 0.3768, 0, 0.4744], ["O", "4i", 0.4044, 0, 0.2992], ["O", "4i", 0.4415, 0, 0.1464]], "relaxed_in": "r²SCAN", "starting_structure": "a calculated one from the Materials Cloud three-dimensional crystals database, as copied in the data set Massive Atomic Diversity"}, "values": {"mean_charges_e": {"Cs": 0.88, "Ti": 2.3, "O": -1.21}, "charges_of_unlike_sites_e": {"O1": -1.24, "O2": -1.28, "O3": -1.28, "O4": -1.28, "O5": -1.28, "O6": -1.14, "O7": -1.17, "O8": -1.16, "O9": -1.16, "O10": -1.15, "O11": -1.13}, "mean_basin_volumes_Å3": {"Cs": 34.7, "Ti": 7.1, "O": 14.7}}, "ground_state": {"method": "r²SCAN", "program": "our DFT code", "energy_above_hull_meV_per_atom": 0, "magnetic_order": "none"}, "notes_on_the_results": {"notes": ["The basins leave out 6% of the cell, where the density is under 0.001 electrons per bohr³."]}, "run_times": {"this_property": ["Our DFT code, r²SCAN single point with Bader charges (36 atoms, 80 k-points): 28 s on 16 vCPUs (AMD EPYC)."]}}